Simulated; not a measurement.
{"formula": "IO2F", "space_group": "P2_12_12_1", "property": "refractive index and optical absorption", "method": {"name": "r²SCAN with spin–orbit coupling, by independent particles, with the shift that would give HSE06's gap without the coupling, and without excitons, local fields or phonons", "program": "dft", "known_error": "In our tests it missed 15 measured gaps of compounds of Tl, Pb or Bi by 0.4 eV on average, mostly too low, and eight refractive indices were 4% too high."}, "notes": ["Each transition is smeared by 0.1 eV, which limits how well an onset is placed.", "Local fields would lower the index and the absorption most for light polarised perpendicular to its chains.", "The remaining notes are on the crystal's structure and ground state.", "The gap of a halide in r²SCAN+rVV10 is typically 25 to 35% too narrow, by our tests.", "With spin–orbit coupling a gap in r²SCAN+rVV10 is usually too narrow, so it needn't be nearer the real one than the gap without."], "values": {"refractive_index_at_long_wavelengths": 2.07, "electronic_permittivity": 4.29, "refractive_index_at_589_nm": 2.14, "refractive_index_at_589_nm_by_polarisation": {"along a": 2.07, "along b": 2.22, "along c": 2.14}, "birefringence_at_long_wavelengths": 0.133, "birefringence_at_589_nm": 0.149, "abbe_number": 20, "onset_of_direct_absorption_at_1_per_μm_eV": 4.0, "onset_above_band_gap_eV": 0.02, "onset_of_direct_absorption_at_10_per_μm_eV": 4.39, "direct_absorption_at_589_nm_per_μm": 0, "efficiency_of_an_ideal_solar_cell_0.5_μm_thick_by_direct_absorption_percent": 0.0}, "structure": {"cell": {"a": 5.341, "b": 5.613, "c": 7.572}, "sites": [["I", "4a", 0.2092, 0.1071, 0.1677], ["O", "4a", 0.0696, 0.4479, 0.2567], ["O", "4a", 0.1031, 0.1682, 0.9488], ["F", "4a", 0.1313, 0.1793, 0.5808]], "relaxed_in": "r²SCAN+rVV10", "starting_structure": "a measured one from the Crystallography Open Database"}, "ground_state": {"method": "r²SCAN+rVV10", "program": "dft", "energy_above_hull_meV_per_atom": 0, "magnetic_order": "none"}, "notes_on_the_results": {"notes": ["Every transition is moved up by 0.78 eV, which without the coupling would make the least direct gap 4.31 eV, as in HSE06. The coupling narrows r²SCAN's least direct gap by 0.32 eV, to 3.22 eV, which the shift makes 4.00 eV. It narrows r²SCAN's band gap by 0.29 eV, and the same change turns the 4.27 eV in HSE06 into 3.98 eV.", "The polarisations' onsets lie close together: their spread, from where one reaches 1 per μm to where all do, is 0.02 eV.", "Up to 11 eV, the mean ε₂, smoothed, has peaks of 6.2 at 5.9 eV and 3.9 at 8.9 eV.", "Without the coupling, by the same functional and shift, absorption would reach 1 per μm at 4.31 eV, which is 0.04 eV above its band gap of 4.27 eV; the index at 589 nm would be 2.14; the Abbe number would be 20.8; a film's efficiency would be 0.0%.", "The onsets share the error of HSE06's gap. In our tests on crystals other than halides to which it gave 4 to 6 eV, HSE06 missed 14 measured band gaps by 0.4 eV on average, nearly always too narrow, and 28 edges of absorption by as much, either way.", "The remaining notes are on the crystal's structure and ground state.", "An estimate puts this formula's other structure higher. It rests on a stored DFT result in the DFT code's r²SCAN, shifted by a fit to the scale of the DFT code's r²SCAN+rVV10. Only the shift depends on a structure that a learned potential relaxed."]}, "run_times": {"this_property": ["r²SCAN single point, 2 runs (16 atoms): 10 s (36 k-points) and 49 s (180 k-points) on 4 vCPUs (AMD EPYC).", "r²SCAN single point with band energies (16 atoms, 36 k-points, bands at 73 k-points): 13 s on 16 vCPUs (AMD EPYC).", "r²SCAN single point with band energies, 2 runs (16 atoms, 36 k-points): 15 s (bands at 7 k-points) and 21 s (bands at 8 k-points) on 4 vCPUs (AMD EPYC).", "HSE06 single point with band energies (16 atoms, 24 k-points, bands at 4 k-points): 32 s on 16 vCPUs (AMD EPYC).", "r²SCAN+SOC single point with band energies (16 atoms, 36 k-points, with a search for the band edges over many further k-points): 22 s on 16 vCPUs (AMD EPYC).", "r²SCAN+SOC single point with independent-particle optics (16 atoms, 108 k-points, 2,916-point k-mesh for the optics, 98 empty bands): 32 min on 32 vCPUs (AMD EPYC).", "r²SCAN single point with independent-particle optics (16 atoms, 108 k-points, 2,916-point k-mesh for the optics, 49 empty bands): 4.2 min on 16 vCPUs (AMD EPYC).", "r²SCAN single point with independent-particle optics (16 atoms, 72 k-points, 49 empty bands): 8.8 min on 4 vCPUs (AMD EPYC).", "Together these used 19 vCPU-hours."]}}